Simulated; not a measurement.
{"formula": "LaPdGa3", "space_group": "I4mm", "property": "relaxed structure and formation energy", "method": {"name": "r²SCAN", "program": "dft", "known_error": "On alloys and other crystals with few anions or none in our tests, it missed measured formation enthalpies by 0.05 eV per atom and volumes by 1.5% on average. Its competing phases and elements may have used any of our builds. Put on one zero, their energies agreed within 0.13 meV per atom in nine of ten, but about one magnetic run in fifty ended in another state."}, "notes": ["A learned potential took the relaxation's first steps, and DFT finished it. No distortion of lower symmetry was looked for, except any that an order of spins or orbitals brings, so the crystal may be unstable against one.", "The hull is built from a list of measured and predicted phases of these elements, in the same method. Most of those were relaxed by a learned potential and then loosely by DFT, which in a few left the potential's cell as it was.", "In our tests the cohesive energies of 22 transition metals missed by 0.4 eV per atom on average, and a compound carries its elements' errors in proportion.", "The states at the Fermi level are averaged over about 0.1 eV.", "A label such as Ga1 counts that element's sites, in the structure's order.", "The formation energy is relative to double hcp La, fcc Pd (ferromagnetic in r²SCAN, unlike the real metal; the moments lower that metal by about 10 meV per Pd atom) and α-Ga."], "values": {"formation_energy_eV_per_atom": -0.796, "energy_above_hull_meV_per_atom": 19, "cohesive_energy_eV_per_atom": 4.11, "band_gap_eV": 0.0, "states_at_fermi_level_per_eV_per_atom": 0.41, "unenhanced_sommerfeld_coefficient_mJ_per_K2_per_mol_of_atoms": 0.98, "density_g_per_cm3": 7.54, "volume_Å3_per_atom": 20.03, "magnetic_order": "none", "dimensions_of_bonding": 3, "is_polar": true, "nearest_neighbours_Å": {"Pd–Ga": 2.48, "La–Ga": 3.23}, "neighbours": {"La": "12 Ga (4 at 3.23, 4 at 3.37 and 4 at 3.49 Å) and 4 Pd at 3.41 Å", "Pd": "5 Ga (1 at 2.48 and 4 at 2.50 Å) and 4 La at 3.41 Å", "Ga1": "1 Pd at 2.48 Å, 4 Ga at 2.68 Å and 4 La at 3.23 Å", "Ga2": "2 Pd at 2.50 Å, 6 Ga (2 at 2.68 and 4 at 3.07 Å) and 4 La (2 at 3.37 and 2 at 3.49 Å) [distorted cuboctahedron]"}, "lowest_mixture_of_other_formulas": [{"formula": "La2Pd3Ga5", "space_group": "Ibam", "share_of_atoms": 0.5, "formation_energy_eV_per_atom": -0.854, "structure_is_from": "Alexandria"}, {"formula": "La2PdGa7", "space_group": "P4mm", "share_of_atoms": 0.5, "formation_energy_eV_per_atom": -0.704, "structure_is_by_analogy": true}], "energy_above_that_mixture_meV_per_atom": -17}, "structure": {"cell": {"a": 4.349, "c": 10.592}, "sites": [["La", "2a", 0, 0, 0], ["Pd", "2a", 0, 0, 0.36], ["Ga", "2a", 0, 0, 0.5945], ["Ga", "4b", 0, 0.5, 0.2425]], "relaxed_in": "r²SCAN", "before_relaxation": {"source": "a calculated one from the Open Quantum Materials Database", "space_group": "I4mm", "cell": {"a": 4.38, "c": 10.599}, "sites": [["La", "2a", 0, 0, 0], ["Pd", "2a", 0, 0, 0.3586], ["Ga", "2a", 0, 0, 0.5925], ["Ga", "4b", 0, 0.5, 0.2418]]}}, "notes_on_the_results": {"notes": ["The crystal lies 19 meV per atom above another structure of this formula, one built by analogy in space group Cmcm. That structure has a formation energy of −0.816 eV per atom and 19.8 Å³ per atom, and is listed with 10 atoms in its primitive cell. On its own mesh of k-points, that structure's gap is zero in r²SCAN.", "No lower state came from starting with parallel or opposed spins."]}, "run_times": {"relaxation_and_ground_state": ["The learned potential PET-MAD, first guess at the structure, which DFT may not use (5 atoms): 19 s on 4 vCPUs (Intel Xeon).", "r²SCAN single point, 11 runs: from 7 s (5 atoms, 432 k-points, light settings) to 37 s (10 atoms, 216 k-points, spin-polarised, light settings) on 4 vCPUs, summing to 2.5 min.", "r²SCAN single point (10 atoms, 256 k-points, spin-polarised, light settings): 19 s on 16 vCPUs (AMD EPYC).", "r²SCAN relaxation (5 atoms, 400 k-points, 5 steps): 20 s on 4 vCPUs (AMD EPYC).", "r²SCAN single point with band energies (5 atoms, 512 k-points, bands at 199 k-points): 23 s on 4 vCPUs (AMD EPYC).", "Together these used 19 vCPU-minutes."]}}